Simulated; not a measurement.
{"formula": "Mn(HF2)2", "space_group": "Fddd", "property": "magnetic ordering temperature, exchange couplings and magnons", "method": {"name": "r²SCAN+U (U = 1.7 eV on Mn) fit to collinear orders' energies, with a classical Monte Carlo", "program": "The DFT code and UppASD 6.0.2", "known_error": "On oxides and fluorides with a U it was mostly too low, and came within a quarter of the measured ordering temperature for 7 of 9 in our first test but only 1 of 11 in a second, where it gave 0.1 to 2 times the measured one, and it was far too high for a ferromagnetic iodide."}, "notes": ["The couplings are from the energies of collinear orders, with the relaxed crystal held. 14 runs were made, in cells of up to 28 atoms. The k-meshes have 40 to 96 points.", "The magnons are from linear spin-wave theory without anisotropy.", "The Curie–Weiss temperature is much rougher than an ordering temperature, and can have the wrong sign where couplings compete.", "A coupling's neighbours are the number of such pairs that an atom of its first site has, on average.", "With the same couplings, quantum spins S would have mean-field and Curie–Weiss temperatures (S + 1)/S times as large as these classical ones.", "With a U the couplings and magnons may still be too strong. Classical spins order too low, which can hide that in the temperature.", "The remaining notes are on the crystal's structure and ground state.", "In our tests on five chlorides and bromides, the gap in r²SCAN with a U was up to 1.5 eV too narrow. We have tested no fluoride, whose gap may be several eV too narrow.", "r²SCAN+U can choose the wrong magnetic order, or give one to a crystal that really has none."], "structure": {"origin_choice": 2, "cell": {"a": 5.436, "b": 9.578, "c": 9.992}, "sites": [["Mn", "8a", 0.125, 0.125, 0.125], ["H", "16g", 0.125, 0.125, 0.5054], ["F", "32h", 0.0388, 0.3013, 0.9917]], "relaxed_in": "r²SCAN+U (U = 1.7 eV on Mn)", "starting_structure": "a calculated one, made by putting other elements into a structure from the Materials Project or the Crystallography Open Database and relaxing it with the learned potential PET-OMat"}, "values": {"neel_temperature_K": 16, "mean_field_temperature_K": 26, "curie_weiss_temperature_K": -30, "model_keeps_the_order": true, "magnon_bandwidth_meV": 2.9, "fastest_magnon_speed_km_per_s": 1.1, "slowest_magnon_speed_km_per_s": 0.59, "mean_spins_with_what_they_induce_μB": {"Mn": 5.0}, "chief_couplings": [{"pair": "Mn–Mn", "distance_Å": 3.72, "neighbours": 4, "spins": "opposed", "J_meV": -1.77}, {"pair": "Mn–Mn", "distance_Å": 5.35, "neighbours": 4, "spins": "opposed", "J_meV": -0.06}, {"pair": "Mn–Mn", "distance_Å": 5.44, "neighbours": 2, "spins": "parallel", "J_meV": -0.01}, {"pair": "Mn–Mn", "distance_Å": 5.51, "neighbours": 4, "spins": "parallel", "J_meV": -0.12}, {"pair": "Mn–Mn", "distance_Å": 5.69, "neighbours": 4, "spins": "parallel", "J_meV": 0.0}, {"pair": "Mn–Mn", "distance_Å": 6.92, "neighbours": 4, "spins": "parallel", "J_meV": -0.02}]}, "ground_state": {"method": "r²SCAN+U", "program": "dft", "energy_above_hull_meV_per_atom": 0, "magnetic_order": "antiferromagnetic"}, "notes_on_the_results": {"notes": ["They are fitted to E = −Σ J e·e over pairs of unit vectors, so a positive J favours parallel spins. There are 6 couplings, out to 6.9 Å, which take in those of longer bonds. The fit misses the energies by 0.00 meV per spin, where those energies span 7.3 meV per spin.", "All of one atom's couplings add up to: Mn +6.73 meV. In such a sum each counts as positive where it favours this order. In the model, parallel spins lie 7.3 meV per spin above this order, with the structure held.", "In the model this order is stable against every small turn, so no spiral, canting or other order lies lower."]}, "run_times": {"this_property": ["r²SCAN+U single point, 8 runs (spin-polarised): from 14 s (14 atoms, 96 k-points) to 57 s (28 atoms, 48 k-points) on 4 vCPUs (Intel Xeon), summing to 4.1 min.", "r²SCAN+U single point, 6 runs (28 atoms, spin-polarised): from 8 s to 17 s (both of those: 40 k-points) on 16 vCPUs (Intel Xeon), summing to 69 s.", "UppASD, classical Heisenberg Monte Carlo temperature scan with the model's ground state and spin waves (2 spins and 22 couplings per cell, supercells of some thousands of spins): 19 s on 16 vCPUs (AMD EPYC).", "Together these used 40 vCPU-minutes."]}}